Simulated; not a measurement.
{"formula": "KH2F4", "space_group": "P-1", "property": "orbital make-up of the electronic states", "method": {"name": "r²SCAN+rVV10, with Löwdin's projections of the states", "program": "our DFT code", "known_error": "In our tests on 61 crystals, our DFT code and VASP agreed within 0.05 eV on a centre and 1 point on a share nine times in ten, but another choice of orbitals often changes a share by 10 to 60% of itself, and typically moves a centre by 0.1 eV, or by 0.3 for an early metal's d and 0.7 for a metal's p."}, "notes": ["Our DFT code projects the states on free atoms' orbitals, made orthogonal by Löwdin's method, and our own script averages over energy, so counts and shares are approximate.", "A shell's centre is the mean energy of the middle 80% of its filled states, over all its element's atoms, and its marks are the means around their 10% and 90% points. Its count includes its share of the bonds, so a formally empty shell has one too.", "What a shell has below the lowest energy that is counted, as in the 2s bands of N, O and F, is left out, so its count can be short.", "Energies are from the valence-band top, and states are counted down to −12 eV, or −17 for K 3p. A shell may have gaps between its marks, so its centre is a mean and needn't be a level. Weight in a distant band can pull a mark far out, and the centre too.", "The shares of the highest filled and the lowest empty state are means over any states that are degenerate with them. Those within 0.3 eV can differ, since a flatter band nearby can outweigh that state.", "The rest of the states lies in shells that aren't named, such as most elements' outer s, or in no orbital, as between the atoms. Most metals' empty p shells aren't projected on, so their neighbours' counts and shares take in part of that weight.", "The remaining notes are on the crystal's structure and ground state.", "Where the moments lie on non-metals, the gap in r²SCAN+rVV10 can be far narrower than a hybrid functional's.", "r²SCAN+rVV10 can choose the wrong magnetic order, or give one to a crystal that really has none."], "structure": {"cell": {"a": 4.666, "b": 6.066, "c": 6.632, "alpha": 85.03, "beta": 69.89, "gamma": 76.06}, "sites": [["K", "2i", 0.1472, 0.251, 0.207], ["H", "2i", 0.2138, 0.1221, 0.7373], ["H", "2i", 0.4522, 0.6259, 0.2664], ["F", "2i", 0.1119, 0.3094, 0.6158], ["F", "2i", 0.2327, 0.8117, 0.3892], ["F", "2i", 0.2761, 0.9988, 0.8299], ["F", "2i", 0.3966, 0.4968, 0.8268]], "relaxed_in": "r²SCAN+rVV10", "starting_structure": "a calculated one from the Alexandria database"}, "values": {"filled_shells": {"K 3p": {"electrons_per_atom": 6.0, "centre_eV": -8.5, "lower_mark_eV": -8.6, "upper_mark_eV": -8.5}, "H 1s": {"electrons_per_atom": 0.3, "centre_eV": -4.81, "lower_mark_eV": -5.0, "upper_mark_eV": -4.6}, "F 2p": {"electrons_per_atom": 5.5, "centre_eV": -1.34, "lower_mark_eV": -4.6, "upper_mark_eV": -0.2}}, "shares_within_0.3_eV_of_the_valence_band_top_percent": {"F 2p": 99, "the rest": 1}, "shares_within_0.3_eV_of_the_conduction_band_bottom_percent": {"F 2p": 98, "the rest": 2}, "shares_of_the_highest_filled_state_percent": {"F 2p": 100}, "shares_of_the_lowest_empty_state_percent": {"F 2p": 97, "the rest": 2}}, "ground_state": {"method": "r²SCAN+rVV10", "program": "our DFT code", "energy_above_hull_meV_per_atom": 50, "magnetic_order": "antiferromagnetic", "kind_of_order_is_decided_in_this_method": false}, "notes_on_the_results": {"notes": ["The highest energy at which K 3p holds most of the states is −8.40 eV, and the next band begins 3.30 eV above that.", "The remaining notes are on the crystal's structure and ground state.", "The crystal's structure is within 0.1 Å of space group C2/c.", "The crystal's relaxation began in space group Fddd with 14 atoms in the primitive cell, and didn't keep that symmetry."]}, "run_times": {"this_property": ["Our DFT code, r²SCAN+rVV10 single point with density of states (28 atoms, 60 k-points, 630-point k-mesh for the density of states, spin-polarised): 1.7 min on 16 vCPUs (Intel Xeon)."]}}